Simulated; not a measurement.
{"formula": "Sc12MgAl3", "space_group": "P4/mmm", "property": "relaxed structure and formation energy", "method": {"name": "r²SCAN", "program": "dft", "known_error": "On alloys and other crystals with few anions or none in our tests, it missed measured formation enthalpies by 0.05 eV per atom and volumes by 1.5% on average. Its competing phases and elements may have used any of our builds. Put on one zero, their energies agreed within 0.13 meV per atom in nine of ten, but about one magnetic run in fifty ended in another state."}, "notes": ["A learned potential took the relaxation's first steps, and DFT finished it. No distortion of lower symmetry was looked for, except any that an order of spins or orbitals brings, so the crystal may be unstable against one.", "The hull is built from a list of measured and predicted phases of these elements, in the same method. Most of those were relaxed by a learned potential and then loosely by DFT, which in a few left the potential's cell as it was.", "In our tests the cohesive energies of 22 transition metals missed by 0.4 eV per atom on average, and a compound carries its elements' errors in proportion.", "The states at the Fermi level are averaged over about 0.1 eV.", "A label such as Sc1 counts that element's sites, in the structure's order.", "The formation energy is relative to hcp Sc (ferromagnetic in r²SCAN, unlike the real metal; the moments lower that metal by about 40 meV per Sc atom), hcp Mg and fcc Al.", "Our list of phases has no other structure of this formula, so none was compared.", "r²SCAN can give a metal moments that are too large, or that the real one lacks, and can choose the wrong order."], "caution": "Some of these results are doubtful; see the notes after them.", "values": {"formation_energy_eV_per_atom": -0.185, "energy_above_hull_meV_per_atom": 42, "cohesive_energy_eV_per_atom": 3.99, "band_gap_eV": 0.0, "states_at_fermi_level_per_eV_per_atom": 0.85, "unenhanced_sommerfeld_coefficient_mJ_per_K2_per_mol_of_atoms": 2.01, "density_g_per_cm3": 2.97, "volume_Å3_per_atom": 22.5, "magnetic_order": "ferromagnetic", "kind_of_order_is_decided_in_this_method": false, "net_moment_μB_per_formula_unit": 6.88, "dimensions_of_bonding": 3, "is_polar": false, "nearest_neighbours_Å": {"Sc–Al": 3.12, "Sc–Sc": 3.12, "Sc–Mg": 3.16}, "neighbours": {"Sc1": "4 Mg at 3.16 Å and 8 Sc at 3.29 Å [cuboctahedron]", "Sc2, Sc3 and Sc5": "8 Sc at 3.12 to 3.16 Å and 4 Al at 3.14 to 3.16 Å [cuboctahedron]", "Sc4": "2 Al at 3.12 Å, 8 Sc (2 at 3.12, 4 at 3.16 and 2 at 3.29 Å) and 2 Mg at 3.29 Å [cuboctahedron]", "Mg": "12 Sc (4 at 3.16 and 8 at 3.29 Å) [cuboctahedron]", "Al1 and Al2": "12 Sc at 3.12 to 3.16 Å [cuboctahedron]"}, "lowest_mixture_of_other_formulas": [{"formula": "Sc3Al", "space_group": "P6_3/mmc", "share_of_atoms": 0.75, "formation_energy_eV_per_atom": -0.295, "structure_is_from": "the Materials Project"}, {"formula": "Sc4Mg3", "space_group": "I4/mmm", "share_of_atoms": 0.146, "formation_energy_eV_per_atom": -0.036, "structure_is_from": "Alexandria"}, {"formula": "Sc", "share_of_atoms": 0.104}], "energy_above_that_mixture_meV_per_atom": 42}, "structure": {"cell": {"a": 4.467, "c": 18.04}, "sites": [["Sc", "1a", 0, 0, 0], ["Sc", "1b", 0, 0, 0.5], ["Sc", "2g", 0, 0, 0.2548], ["Sc", "4i", 0, 0.5, 0.1339], ["Sc", "4i", 0, 0.5, 0.3777], ["Mg", "1c", 0.5, 0.5, 0], ["Al", "1d", 0.5, 0.5, 0.5], ["Al", "2h", 0.5, 0.5, 0.2542]], "relaxed_in": "r²SCAN", "before_relaxation": {"source": "a calculated one from the Alexandria database", "space_group": "P4/mmm", "cell": {"a": 4.455, "c": 17.887}, "sites": [["Sc", "1a", 0, 0, 0], ["Sc", "1b", 0, 0, 0.5], ["Sc", "2g", 0, 0, 0.2548], ["Sc", "4i", 0, 0.5, 0.133], ["Sc", "4i", 0, 0.5, 0.3772], ["Mg", "1c", 0.5, 0.5, 0], ["Al", "1d", 0.5, 0.5, 0.5], ["Al", "2h", 0.5, 0.5, 0.2536]]}}, "notes_on_the_results": {"notes": ["The relaxed crystal is itself among the listed phases, one from Alexandria.", "The magnetic order is undecided, since the lowest states are too close to rank with confidence."]}, "run_times": {"relaxation_and_ground_state": ["The learned potential PET-MAD, first guess at the structure, which DFT may not use (16 atoms): 10 s on 4 vCPUs (AMD EPYC).", "r²SCAN single point, 2 runs (16 atoms): 19 s (243 k-points, light settings) and 24 s (32 k-points, spin-polarised) on 4 vCPUs (AMD EPYC).", "r²SCAN single point, 72 runs (spin-polarised): from 13 s (16 atoms, 196 k-points, light settings) to 6.3 min (32 atoms, 100 k-points, light settings) on 16 vCPUs, summing to 55 min.", "r²SCAN relaxation, 5 runs (spin-polarised): from 26 s (16 atoms, 98 k-points, 5 steps) to 8.8 min (32 atoms, 338 k-points, 5 steps) on 16 vCPUs (AMD EPYC), summing to 11 min.", "r²SCAN single point, 10 runs (16 atoms, 243 k-points, spin-polarised, light settings): 43 s to 9.3 min each on 16 vCPUs (AMD EPYC), summing to 47 min.", "r²SCAN single point with band energies (16 atoms, 676 k-points, bands at 77 k-points, spin-polarised): 52 s on 16 vCPUs (AMD EPYC).", "Together these used 30 vCPU-hours."]}}